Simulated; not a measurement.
{"formula": "Na2(H2SeO3)(SeO4)·H2O", "space_group": "Cmc2_1", "property": "band gap under pressure", "method": {"name": "r²SCAN, from cells of slightly less and more volume with the shape and atoms relaxed, at 0 K", "program": "dft", "known_error": "In our tests of r²SCAN on nine mostly stiff crystals without moments, the gap's dE/d ln V was on average 1.0 eV from the measured one and its dE/dP 7 meV per GPa, though a soft crystal's error per GPa can be many times that."}, "notes": ["The remaining notes are on the crystal's structure and ground state.", "The gap in r²SCAN is typically 20 to 30% too narrow, by our tests."], "caution": "Some of these results are doubtful; see the notes after them.", "values": {"gap_slope_with_pressure_meV_per_GPa": 2.7, "gap_slope_with_log_volume_eV": -0.08, "least_direct_gap_slope_with_log_volume_eV": -0.05, "hydrostatic_bulk_modulus_GPa": 30.7}, "structure": {"cell": {"a": 6.868, "b": 11.12, "c": 9.557}, "sites": [["Na", "8b", 0.2377, 0.1708, 0], ["H", "4a", 0, 0.1733, 0.244], ["H", "4a", 0, 0.3087, 0.2228], ["H", "8b", 0.2309, 0.4173, 0.9797], ["Se", "4a", 0, 0.093, 0.6761], ["Se", "4a", 0, 0.44, 0.805], ["O", "4a", 0, 0.0987, 0.8466], ["O", "4a", 0, 0.2282, 0.6066], ["O", "4a", 0, 0.2333, 0.1709], ["O", "4a", 0, 0.4244, 0.3762], ["O", "8b", 0.1966, 0.0198, 0.6213], ["O", "8b", 0.1942, 0.3691, 0.894]], "relaxed_in": "r²SCAN", "starting_structure": "a calculated one from the Materials Project"}, "ground_state": {"method": "r²SCAN", "program": "dft", "energy_above_hull_meV_per_atom": 0, "band_gap_eV": 5.13, "magnetic_order": "none"}, "notes_on_the_results": {"notes": ["With 2% less and more volume (steps of 0.02 in ln V), and the shape and atoms relaxed, the pressure changes by +0.65 and −0.57 GPa, which is a bulk modulus of 30.7 GPa. Each 1% of volume changes a by 0.43%, b by 0.29% and c by 0.28%.", "The r²SCAN gap changes by 0 meV when squeezed and by −3 meV when stretched, so dE/d ln V is −0.08 eV and dE/dP is 2.7 meV per GPa. The two sides differ, so that slope is rough.", "The least direct gap changes by 0 meV when squeezed and by −2 meV when stretched, so its dE/d ln V is −0.05 eV and its dE/dP is 1.6 meV per GPa. The two sides differ, so that slope is rough.", "Its elastic constants didn't settle whether the structure is mechanically stable, and these results are for it with its symmetry kept.", "A slope of under 1 eV in the volume is within the method's error, so even its sign is unsure."]}, "run_times": {"this_property": ["r²SCAN relaxation in a fixed cell, 6 runs (32 atoms, 120 k-points): from 82 s (3 steps) to 4.5 min (9 steps) on 16 vCPUs, summing to 16 min.", "r²SCAN single point with band energies, 3 runs (32 atoms): from 19 s (24 k-points, bands at 26 k-points) to 44 s (36 k-points, bands at 53 k-points) on 16 vCPUs, summing to 84 s.", "Together these used 4.6 vCPU-hours."]}}